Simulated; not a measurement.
{"formula": "Rb3PrAc2Se6", "space_group": "C2/m", "property": "Bader charges", "method": {"name": "r²SCAN+rVV10, with Bader's analysis of the density", "program": "our DFT code", "known_error": "In our tests on ten compounds of lanthanides with 4f in the core, our DFT code's charge on the lanthanide was 0.03 to 0.08 e higher than VASP's, and no other element's differed by more."}, "notes": ["A Bader charge is not an oxidation state: in a salt it's usually smaller, and in an alloy it also counts how the atoms share the space.", "Our own script averages the atoms' charges, and gives any maximum of the density on a bond between two like atoms of a non-metal or metalloid to those atoms.", "The values leave out spin–orbit coupling.", "The remaining notes are on the crystal's structure and ground state.", "Pr is calculated as trivalent, with its 4f electrons held in the core, so their moment and levels are left out. Its PAW file is pslibrary's, regenerated with an added f projector that was set by agreement with VASP.", "The gap in r²SCAN+rVV10 is usually too narrow, but the 4f levels that are left out, above all Pr's and Tb's, can really lie inside a wide gap, and make the real one narrower still."], "values": {"mean_charges_e": {"Rb": 0.79, "Pr": 1.91, "Ac": 2.0, "Se": -1.38}, "mean_basin_volumes_Å3": {"Rb": 29.4, "Pr": 21.5, "Ac": 26.1, "Se": 42.7}}, "structure": {"cell": {"a": 20.489, "b": 4.509, "c": 9.479, "beta": 107.18}, "sites": [["Rb", "2a", 0, 0, 0], ["Rb", "4i", 0.3329, 0, 0.6658], ["Pr", "2c", 0, 0, 0.5], ["Ac", "4i", 0.3352, 0, 0.1698], ["Se", "4i", 0.1539, 0, 0.5989], ["Se", "4i", 0.1752, 0, 0.0629], ["Se", "4i", 0.4937, 0, 0.2817]], "relaxed_in": "r²SCAN+rVV10", "starting_structure": "a calculated one from the Alexandria database"}, "ground_state": {"method": "r²SCAN+rVV10", "program": "our DFT code", "energy_above_hull_meV_per_atom": 4, "magnetic_order_without_4f_moments": "none"}, "run_times": {"this_property": ["Our DFT code, r²SCAN+rVV10 single point with Bader charges (12 atoms, 96 k-points): 13 s on 16 vCPUs (AMD EPYC)."]}}